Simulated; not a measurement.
{"formula": "Li6MoN4", "space_group": "P4_2/nmc", "property": "relaxed structure and formation energy", "method": {"name": "r²SCAN", "program": "dft", "known_error": "On compounds other than oxides and halides in our tests, it missed measured formation enthalpies by 0.06 eV per atom and volumes by 1.6% on average. Its competing phases and elements may have used any of our builds. Put on one zero, their energies agreed within 0.13 meV per atom in nine of ten, but about one magnetic run in fifty ended in another state."}, "notes": ["A learned potential took the relaxation's first steps, and DFT finished it. No distortion of lower symmetry was looked for, except any that an order of spins or orbitals brings, so the crystal may be unstable against one.", "The hull is built from a list of measured and predicted phases of these elements, in the same method. Most of those were relaxed by a learned potential and then loosely by DFT, which in a few left the potential's cell as it was.", "In our tests the cohesive energies of 22 transition metals missed by 0.4 eV per atom on average, and a compound carries its elements' errors in proportion.", "A label such as Li1 counts that element's sites, in the structure's order.", "The formation energy is relative to bcc Li, bcc Mo and N₂ molecules.", "Our list of phases has no other structure of this formula, so none was compared.", "The gap in r²SCAN is typically 20 to 30% too narrow, by our tests."], "structure": {"origin_choice": 2, "cell": {"a": 6.632, "c": 4.881}, "sites": [["Li", "4d", 0.25, 0.25, 0.17], ["Li", "8f", 0.5363, 0.4637, 0.25], ["Mo", "2a", 0.75, 0.25, 0.75], ["N", "8g", 0.25, 0.5086, 0.4486]], "relaxed_in": "r²SCAN", "before_relaxation": {"source": "a calculated one from the Materials Project", "space_group": "P4_2/nmc", "origin_choice": 2, "cell": {"a": 6.622, "c": 4.871}, "sites": [["Li", "4d", 0.25, 0.25, 0.1706], ["Li", "8f", 0.5364, 0.4636, 0.25], ["Mo", "2a", 0.75, 0.25, 0.75], ["N", "8g", 0.25, 0.5081, 0.4486]]}}, "values": {"formation_energy_eV_per_atom": -0.863, "energy_above_hull_meV_per_atom": 0, "cohesive_energy_eV_per_atom": 3.98, "band_gap_eV": 3.09, "gap_is_direct": false, "least_direct_gap_eV": 3.14, "density_g_per_cm3": 3.0, "volume_Å3_per_atom": 9.76, "magnetic_order": "none", "dimensions_of_bonding": 3, "is_polar": false, "nearest_neighbours_Å": {"Mo–N": 1.87, "Li–N": 2.03}, "neighbours": {"Li1": "4 N (2 at 2.03 and 2 at 2.19 Å) [LiN₄ tetrahedron, angles 103 to 116°]", "Li2": "4 N (2 at 2.05 and 2 at 2.15 Å) [LiN₄, with angles of 88, 106, 110 and 130°]", "Mo": "4 N at 1.87 Å [MoN₄ tetrahedron, angles 106 to 118°]", "N": "1 Mo at 1.87 Å and 6 Li at 2.03 to 2.19 Å"}, "shortest_distances_of_other_pairs_Å": {"Li–Li": 2.4, "Li–Mo": 2.68}, "lowest_mixture_of_other_formulas": [{"formula": "Li3MoN3", "space_group": "Cmc2_1", "share_of_atoms": 0.636, "formation_energy_eV_per_atom": -0.755, "structure_is_by_analogy": true}, {"formula": "Li3N", "space_group": "P6/mmm", "share_of_atoms": 0.364, "formation_energy_eV_per_atom": -0.446, "structure_is_from": "the Materials Project"}], "energy_above_that_mixture_meV_per_atom": -220}, "notes_on_the_results": {"notes": ["Through its 4 N, Li1 shares edges with 6 Li, and corners with 8 Li (Li–N–Li 97 to 121°) and 4 Mo. Through its 4 N, Li2 shares edges with 4 Li and 1 Mo, and corners with 12 Li (Li–N–Li 87 to 161°) and 2 Mo. Through its 4 N, Mo shares edges with 4 Li, and corners with 16 Li.", "The relaxed crystal is itself among the listed phases, one from the Materials Project, and the Materials Project or the COD lists a sample in its space group.", "No moments survive from a start with parallel spins.", "The band gap is indirect, from Γ to a point near k = (0, 0, 0.27). The least direct gap lies at a point near k = (0, 0, 0.2). Here k is in the reciprocal axes of the conventional cell."]}, "run_times": {"relaxation_and_ground_state": ["r²SCAN single point, 2 runs (22 atoms): 10 s (48 k-points, spin-polarised) and 10 s (160 k-points) on 4 vCPUs (AMD EPYC).", "r²SCAN relaxation (22 atoms, 48 k-points, 5 steps): 11 s on 4 vCPUs (AMD EPYC).", "r²SCAN single point with band energies (22 atoms, 48 k-points, bands at 54 k-points): 7 s on 16 vCPUs (AMD EPYC).", "r²SCAN single point with band energies, 2 runs (22 atoms, 48 k-points): 8 s (bands at 6 k-points) and 9 s (bands at 22 k-points) on 4 vCPUs (AMD EPYC).", "Together these used 5.1 vCPU-minutes."]}}